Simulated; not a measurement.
{"formula": "CaCu2O3", "space_group": "Pmmn", "property": "vacancy", "of": {"defect": "O vacancy", "site": ["O", "4e", 0.25, 0.0844, 0.5908], "charge": 0}, "method": {"name": "r²SCAN supercell, relaxed in a fixed cell", "program": "our DFT code", "known_error": "In 25 pure metals the vacancy's energy was 0.3 eV from the measured one on average and up to 1.1 eV off, and O's in twelve oxides 0.8 eV and up to 1.9; no alloy or metallic compound was checked, and of magnetic compounds only two oxides, whose O vacancies were 0.3 and 0.9 eV too high."}, "notes": ["It is in an antiferromagnetic supercell of 96 atoms that repeats every 10.7 Å.", "In the compound the chemical potential of O is at most its element's, and wherever it is lower, the vacancy costs less by as much.", "Only the neutral defect was calculated, though in a crystal with a gap a charged one may cost less.", "An element's sites are numbered in the order in which the structure lists them.", "The remaining notes are on the crystal's structure and ground state.", "r²SCAN can choose the wrong magnetic order, or give one to a crystal that really has none."], "caution": "The crystal's structure or ground state is in some doubt; see the notes after the results.", "structure": {"origin_choice": 2, "cell": {"a": 4.046, "b": 10.249, "c": 3.524}, "sites": [["Ca", "2a", 0.25, 0.25, 0.1164], ["Cu", "4e", 0.25, 0.5846, 0.377], ["O", "2b", 0.25, 0.75, 0.1526], ["O", "4e", 0.25, 0.0844, 0.5908]], "relaxed_in": "r²SCAN", "starting_structure": "a calculated one from the Materials Project"}, "values": {"formation_energy_with_its_atom_put_in_its_element_eV": 2.72, "the_same_with_no_atom_moved_eV": 3.23, "element_as": "O₂ molecules", "change_of_net_moment_muB": 0.0}, "ground_state": {"method": "r²SCAN", "program": "our DFT code", "energy_above_hull_meV_per_atom": 36, "magnetic_order": "antiferromagnetic"}, "notes_on_the_results": {"notes": ["Of the sites that DFT relaxed, the cheapest is O2.", "Relaxing moves the nearest atoms: 3 Cu by 0.04 to 0.16 Å inwards.", "The crystal's gap in r²SCAN is 1.16 eV, and the vacancy leaves 1.0 empty states in it, about 0.8 eV above the valence band. Further empty levels lie down to about 0.1 eV under the conduction band, and its filled levels lie up to about 0.3 eV above the valence band, so any electrons that it frees lie there or lower.", "A learned potential (PET-OMat) gave DFT its first guesses, and found no other low minimum by pushing the atoms around this vacancy. Also relaxed: O1, 0.70 eV higher (its largest move is O's 0.15 Å and its highest filled level lies about 0.3 eV above the valence band).", "The remaining notes are on the crystal's structure and ground state.", "An estimate puts this formula's other structure higher. It rests on a stored DFT result in VASP's r²SCAN, shifted by a fit to the scale of our DFT code's r²SCAN. Only the shift depends on a structure that a learned potential relaxed.", "Without a U, the gap in r²SCAN of a compound with moments on an open d shell can be several times too narrow."]}, "run_times": {"this_property": ["The learned potential PET-OMat, relaxations of a supercell with a vacancy (95 atoms, 2 defect positions): 55 s on 16 vCPUs (AMD EPYC).", "Our DFT code, r²SCAN relaxation in a fixed cell, 3 runs (5 k-points, spin-polarised, 5 steps): from 75 s (96 atoms) to 91 s (95 atoms) on 16 vCPUs (AMD EPYC), summing to 4.2 min.", "Our DFT code, r²SCAN single point, 4 runs (spin-polarised): from 13 s (24 atoms, 80 k-points) to 3.9 min (95 atoms, 20 k-points) on 16 vCPUs (AMD EPYC), summing to 6.2 min.", "Our DFT code, r²SCAN single point (24 atoms, 20 k-points, spin-polarised): 15 s on 4 vCPUs (AMD EPYC).", "Together these used 3.1 vCPU-hours.", "Its runs, timed or not, include those on the perfect crystal, but not any shared ones behind its element's energy."]}}